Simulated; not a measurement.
{"formula": "Cs8HfMo6O24", "space_group": "C2/m", "property": "electric field gradients and quadrupole couplings", "method": {"name": "r²SCAN", "program": "dft", "known_error": "In our tests on 74 crystals, 83 quadrupole couplings of various elements lay typically 10% from the measured ones, and within 25% four times in five, though small ones can be far off."}, "notes": ["The gradients are for atoms at rest. Vzz is the tensor's principal value of largest size. A coupling is the size of eQVzz/h, for the isotope's tabulated quadrupole moment Q (Stone, IAEA, INDC(NDS)-0833, 2021). A site's number counts its element's sites in the structure's order.", "Spin–orbit coupling is left out, which can move the gradients at and beside Hf. In our tests it moved some heavy elements' by next to nothing, and Bi's in Bi₂Se₃ by over half.", "The remaining notes are on the crystal's structure and ground state.", "In a wide-gap oxide of Ti, V, Nb, Ta, Mo or W, the gap in r²SCAN is typically 0 to 15% below the measured edge of absorption, by our tests."], "caution": "Some of these results are doubtful; see the notes after them.", "values": {"sites": {"Cs1": {"Vzz_1e21_V_per_m2": -10.6, "asymmetry": 0.56, "isotope": "133Cs", "quadrupole_coupling_size_MHz": 0.876, "highest_NQR_line_MHz": 0.182}, "Cs2": {"Vzz_1e21_V_per_m2": 9.67, "asymmetry": 0.89, "isotope": "133Cs", "quadrupole_coupling_size_MHz": 0.802, "highest_NQR_line_MHz": 0.157}, "Cs3": {"Vzz_1e21_V_per_m2": 8.55, "asymmetry": 0.55, "isotope": "133Cs", "quadrupole_coupling_size_MHz": 0.709, "highest_NQR_line_MHz": 0.147}, "Hf": {"Vzz_1e21_V_per_m2": -7.55, "asymmetry": 0.73, "isotope": "177Hf", "quadrupole_coupling_size_MHz": 615, "highest_NQR_line_MHz": 124}, "Mo1": {"Vzz_1e21_V_per_m2": -3.21, "asymmetry": 0.22, "isotope": "95Mo", "quadrupole_coupling_size_MHz": 1.71, "highest_NQR_line_MHz": 0.508}, "Mo2": {"Vzz_1e21_V_per_m2": 3.69, "asymmetry": 0.14, "isotope": "95Mo", "quadrupole_coupling_size_MHz": 1.96, "highest_NQR_line_MHz": 0.586}, "O1": {"Vzz_1e21_V_per_m2": 3.32, "asymmetry": 0.04, "Vzz_axis": "at 12° to its shortest bond (to Mo)", "isotope": "17O", "quadrupole_coupling_size_MHz": 2.05, "highest_NQR_line_MHz": 0.615}, "O2": {"Vzz_1e21_V_per_m2": 1.47, "asymmetry": 0.47, "Vzz_axis": "at 37° to its shortest bond (to Mo)", "isotope": "17O", "quadrupole_coupling_size_MHz": 0.909, "highest_NQR_line_MHz": 0.262}, "O3": {"Vzz_1e21_V_per_m2": -1.81, "asymmetry": 0.62, "Vzz_axis": "at 80° to its shortest bond (to Mo)", "isotope": "17O", "quadrupole_coupling_size_MHz": 1.12, "highest_NQR_line_MHz": 0.315}, "O4": {"Vzz_1e21_V_per_m2": 3.04, "asymmetry": 0.2, "Vzz_axis": "towards a neighbouring Mo", "isotope": "17O", "quadrupole_coupling_size_MHz": 1.88, "highest_NQR_line_MHz": 0.561}, "O5": {"Vzz_1e21_V_per_m2": -2.2, "asymmetry": 0.45, "Vzz_axis": "at 87° to its shortest bond (to Mo)", "isotope": "17O", "quadrupole_coupling_size_MHz": 1.36, "highest_NQR_line_MHz": 0.393}, "O6": {"Vzz_1e21_V_per_m2": -1.62, "asymmetry": 0.82, "Vzz_axis": "at 85° to its shortest bond (to Mo)", "isotope": "17O", "quadrupole_coupling_size_MHz": 1.0, "highest_NQR_line_MHz": 0.273}, "O7": {"Vzz_1e21_V_per_m2": -1.91, "asymmetry": 0.58, "Vzz_axis": "at 86° to its shortest bond (to Mo)", "isotope": "17O", "quadrupole_coupling_size_MHz": 1.18, "highest_NQR_line_MHz": 0.335}}}, "structure": {"cell": {"a": 10.402, "b": 19.479, "c": 8.347, "beta": 108.91}, "sites": [["Cs", "4g", 0, 0.3357, 0], ["Cs", "4i", 0.2121, 0, 0.1489], ["Cs", "8j", 0.1916, 0.3268, 0.6111], ["Hf", "2c", 0, 0, 0.5], ["Mo", "4i", 0.379, 0, 0.7036], ["Mo", "8j", 0.1011, 0.1535, 0.7815], ["O", "4i", 0.2095, 0, 0.5386], ["O", "4i", 0.3528, 0, 0.899], ["O", "8j", 0.0096, 0.2238, 0.2742], ["O", "8j", 0.0141, 0.0741, 0.6849], ["O", "8j", 0.0256, 0.4277, 0.3126], ["O", "8j", 0.1691, 0.1453, 0.0022], ["O", "8j", 0.2341, 0.171, 0.7039]], "relaxed_in": "r²SCAN", "starting_structure": "a calculated one from the Materials Cloud three-dimensional crystals database, as copied in the data set Massive Atomic Diversity"}, "ground_state": {"method": "r²SCAN", "program": "dft", "energy_above_hull_meV_per_atom": 0, "magnetic_order": "none"}, "notes_on_the_results": {"notes": ["By Löwdin's projections, O1's p orbital along the axis of Vzz holds 1.57 electrons, and the two across it 1.68 each on average; O4's p orbital along the axis of Vzz holds 1.57 electrons, and the two across it 1.68 each on average; O5's p orbital along the axis of Vzz holds 1.64 electrons, and the two across it 1.56 each on average. These counts move charge from anions to cations, so they compare only between sites with like neighbours, and to about 0.03 electron. In our tests an imbalance of under 0.2 electron followed the gradient poorly.", "Where the asymmetry is near 1, Vzz's sign and axis say little."]}, "run_times": {"this_property": ["r²SCAN single point with electric field gradients (39 atoms, 48 k-points): 31 s on 16 vCPUs (AMD EPYC).", "r²SCAN single point (39 atoms, 48 k-points): 35 s on 16 vCPUs (AMD EPYC).", "Together these used 18 vCPU-minutes."]}}